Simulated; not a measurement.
{"material": "amorphous Hf₈₉Al₁₁ oxynitride with 7% N", "nominal_atomic_percent": {"Al": 3.82, "Hf": 30.91, "N": 4.57, "O": 60.7}, "how_its_cells_were_made": "The learned potential PET-MAD-S 1.6 cooled 6 melts of about 99 atoms (starting temperature 4400 to 4500 K) at 96 to 290 K/ps, with its pressure corrected to DFT's, to 45% of their starting temperature, and then to 300 K in a few ps. VASP, in r²SCAN+rVV10 without spin, then relaxed each glass's atoms and volume at 0 K. Springs kept the hot anions from pairing. So fast a quench leaves more disorder than a real glass has, and the composition may really crystallise or unmix.", "cell": "Number 3 of 6. One cell's values scatter about the glass's.", "atoms_in_the_cell": {"Al": 4, "Hf": 30, "N": 4, "O": 60}, "structure": {"method": "A learned potential's quench, last relaxed in r²SCAN+rVV10 by our DFT code.", "cubic_cell_side_angstrom": 10.513, "positions_angstrom": {"Al": [[0.59, 10.51, 2.23], [0.75, 7.59, 3.93], [3.63, 9.77, 6.8], [3.07, 9.01, 4.0]], "Hf": [[3.49, 3.68, 6.03], [1.3, 4.75, 3.37], [0.62, 0.13, 7.23], [6.09, 2.48, 10.33], [7.09, 8.77, 10.08], [6.41, 5.02, 7.46], [1.53, 8.79, 9.65], [4.22, 10.51, 0.97], [3.5, 6.29, 1.81], [9.32, 1.28, 9.69], [8.72, 6.31, 4.58], [5.9, 8.29, 3.01], [9.27, 7.5, 7.58], [6.8, 0.14, 7.43], [8.59, 3.77, 2.07], [5.6, 4.32, 3.46], [8.69, 9.67, 4.8], [7.84, 0.72, 2.01], [4.48, 7.54, 9.0], [1.29, 2.63, 0.73], [5.21, 0.68, 4.46], [3.24, 1.54, 8.82], [10.45, 5.26, 10.36], [6.52, 5.76, 0.47], [0.3, 3.51, 7.58], [8.05, 2.82, 5.15], [9.56, 8.21, 1.19], [3.36, 4.65, 9.31], [1.76, 1.41, 4.68], [2.14, 6.89, 6.88]], "N": [[4.45, 6.05, 0.03], [2.47, 10.25, 8.17], [7.77, 4.62, 3.85], [0.1, 4.0, 1.94]], "O": [[2.27, 7.57, 5.0], [8.69, 2.05, 3.26], [10.4, 0.36, 5.28], [1.67, 1.94, 6.8], [8.6, 5.26, 0.62], [9.86, 1.67, 7.76], [5.74, 9.12, 1.06], [0.7, 8.21, 7.55], [6.13, 2.46, 4.0], [5.9, 1.2, 1.43], [3.9, 0.15, 2.97], [4.2, 3.21, 10.38], [6.62, 4.29, 9.33], [7.54, 7.54, 1.2], [3.84, 8.09, 2.61], [7.38, 1.26, 8.93], [8.3, 9.29, 6.97], [7.48, 7.88, 4.28], [10.15, 3.24, 9.73], [1.45, 1.52, 2.73], [7.96, 6.21, 6.62], [0.77, 9.36, 0.91], [6.91, 3.33, 6.69], [5.88, 9.19, 8.51], [6.88, 10.17, 3.42], [3.8, 8.06, 7.09], [1.93, 4.82, 0.35], [8.4, 10.09, 0.38], [8.85, 8.0, 9.41], [4.99, 0.39, 6.58], [2.08, 4.82, 7.09], [4.53, 5.71, 7.86], [1.67, 6.57, 2.62], [7.51, 0.78, 5.6], [2.64, 10.2, 5.42], [5.61, 6.24, 2.5], [4.88, 9.06, 4.64], [1.75, 3.46, 4.81], [1.35, 9.28, 3.39], [1.9, 3.02, 9.16], [0.37, 7.17, 0.07], [10.23, 5.53, 8.29], [2.58, 1.06, 0.28], [8.07, 2.31, 0.65], [9.66, 3.6, 5.98], [9.71, 7.23, 2.88], [6.5, 6.91, 9.24], [9.4, 9.93, 2.77], [4.94, 0.85, 9.65], [9.86, 8.05, 5.34], [5.01, 4.79, 5.38], [3.74, 2.04, 4.91], [4.17, 3.08, 7.77], [3.45, 8.86, 10.34], [10.39, 1.23, 0.92], [2.45, 6.91, 8.93], [0.23, 5.83, 4.68], [10.49, 10.18, 9.09], [6.35, 3.95, 1.5], [3.5, 4.59, 2.94]]}}, "density": {"method": "The volume that VASP's r²SCAN+rVV10 gave after the learned potential's quench.", "known_error": "It was 4% from the measured density (root mean square) in 45 oxide glasses and dense films.", "g_per_cm3": 9.26}, "thermal_conductivity": {"method": "Calculated by the harmonic theory of Allen and Feldman, in r²SCAN+rVV10 without spin, by our plane-wave PAW DFT code. That relaxed the cell's atoms again at its volume, to 0.003 eV/Å, and found its force constants by perturbation theory, at 500 eV and Γ. They were interpolated to 4×4×4 wavevectors, with the long-ranged forces of the Born charges. A mode's diffusivity sums its couplings to the others by the heat flux, and we gave that sum's delta function a Gaussian's standard deviation of 1.2 meV, which is four spacings of the lower half of the modes. The modes have Bose–Einstein statistics, and the structure is frozen at every temperature. Anharmonicity, the long free paths of sound waves, any electrons' heat and a film's interfaces are left out.", "known_error": "It usually reads low, and it failed its check on films. For about 55 bulk oxide glasses at room temperature, it gave a median 0.8 of the measured value, and 0.65 to 1.1 for eight in ten. About a quarter of those were measured as diffusivities, which we multiplied by our own heat capacities. For 19 oxide and nitride films the median was 0.8 too, but that range was 0.5 to 1.6, and it predicted the changes between one laboratory's films no better than assuming none. In–Zn and In–Ga–Zn oxides read 0.45 to 0.75, and no oxide of Hf or Zr could be checked. Other temperatures are nearly unchecked, and the cold values can be much lower still, as Si₃N₄'s was at 100 K.", "at_300_k_w_per_m_k": 0.873, "along_x_y_and_z_at_300_k_w_per_m_k": [0.91, 0.868, 0.842], "by_temperature_w_per_m_k": {"100 K": 0.397, "150 K": 0.564, "200 K": 0.699, "250 K": 0.8, "300 K": 0.873, "400 K": 0.966, "500 K": 1.02, "600 K": 1.05}}, "dielectric_response": {"method": "Perturbation theory in r²SCAN+rVV10 by our DFT code, on a shifted 2×2×2 mesh, with the ions' part from the harmonic modes at Γ. One soft mode can dominate that part in a cell.", "known_error": "These weren't themselves checked against measurements. In 356 oxide cells both constants were a median 2% above those of a method in VASP, whose static constant erred by about 25% against measured oxides. That one was 1.6 to 1.8 times too high for five of nine films with much La or Zr, and only 0.4 to 0.6 of the four highest measured constants, those of Nb₂O₅, SrTa₂O₆, LaLuO₃ and a bismuth borate.", "electronic_dielectric_constant": 4.54, "static_dielectric_constant": 23.2, "mean_born_charges_e": {"Al": 3.15, "Hf": 4.97, "N": -3.08, "O": -2.49}}, "notes_on_the_results": {"remarks": ["1 of the 6 melts showed Bragg peaks at first, and ended amorphous only when cooled again, faster."]}, "run_times": ["r²SCAN+rVV10 relaxation, perturbation theory with a field and Allen–Feldman sums in our DFT code (98 atoms): 707 s on 16 vCPUs (AMD EPYC)."]}